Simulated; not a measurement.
{"formula": "NbCoGa", "space_group": "P-62m", "property": "magnetic moments under pressure", "method": {"name": "r²SCAN, from cells of slightly less and more volume with the shape and atoms relaxed, at 0 K", "program": "dft", "known_error": "In our tests of r²SCAN on three strongly magnetic metals, the net moment's fall with pressure was within 12% of the measured one in two of them, but three times too small in YFe₂, and in 29 crystals whose d ln m/d ln V was 1 or more, another meta-GGA found no magnetic order in half, and typically differed by a factor of two in the rest."}, "notes": ["The remaining notes are on the crystal's structure and ground state.", "r²SCAN puts the magnetic metals Cr, Fe and Co too low in energy beside many of their compounds, so one that has been made can seem unstable, most of all where that element is among its competing phases.", "r²SCAN can give a metal moments that are too large, or that the real one lacks, and can choose the wrong order."], "structure": {"cell": {"a": 6.924, "c": 3.061}, "sites": [["Nb", "3f", 0.3866, 0, 0], ["Co", "1a", 0, 0, 0], ["Co", "2d", "1/3", "2/3", 0.5], ["Ga", "3g", 0.7245, 0, 0.5]], "relaxed_in": "r²SCAN", "starting_structure": "a calculated one from the Alexandria database"}, "values": {"log_moment_slope_with_log_volume": 1.17, "hydrostatic_bulk_modulus_GPa": 191}, "ground_state": {"method": "r²SCAN", "program": "dft", "energy_above_hull_meV_per_atom": 56, "magnetic_order": "ferromagnetic"}, "notes_on_the_results": {"notes": ["With 2% less and more volume (steps of 0.02 in ln V), and the shape and atoms relaxed, in the same magnetic order, the pressure changes by +3.98 and −3.64 GPa, which is a bulk modulus of 191 GPa. Each 1% of volume changes a by 0.31% and c by 0.38%.", "The integral of the spin density's size, which is 0.46 μB per atom, changes by −2.26% when squeezed and by +2.43% when stretched, so d ln m/d ln V is 1.17. The net moment changes by −0.001 and +0.001 μB per formula unit."]}, "run_times": {"this_property": ["r²SCAN relaxation in a fixed cell, 5 runs (9 atoms, 784 k-points, spin-polarised): from 13 s (1 step) to 45 s (4 steps) on 16 vCPUs (AMD EPYC), summing to 2.1 min."]}}